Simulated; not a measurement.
{"material": "amorphous Zr₀.₇Si₀.₃O₂ on GaN", "family": "amorphous insulators on GaN and silicon carbide", "design": {"channel": "GaN", "host": "Zr", "guest": "Si", "share": 0.3, "nitrogen": 0}, "what": "one cell of amorphous Zr₀.₇Si₀.₃O₂", "formula": "Zr24O68Si10", "method": "Quenched from the melt with the learned potential PET-MAD, which also gave the vibrations, and relaxed with its cell in r²SCAN (our DFT code). The gap with vibrations is from one snapshot, so its difference from the gap at rest is noisy. A gap is at Γ. It passes over one filled level for every 20 anions, and up to as many empty ones that are spread over fewer than ten atoms. The optical permittivity is from r²SCAN in VASP.", "check_against_measurements": {"summary": "Barriers for holes were compared with 18 photoemission values from three groups, mostly of simple oxides on GaN. A change of insulator within one group's values was 0.63 eV off, against 1.03 eV for predicting no change, but among the metal oxides alone it was hardly better than predicting no change. Barriers for electrons failed the same check (1.6 eV off, no better than no change), and oxynitrides, the interface's own dipole and the other properties are unchecked.", "properties": {"barrier for holes": {"bar": "missed, with an error in a change of 0.63 eV, where 0.5 was allowed and predicting no change gives 1.03", "least_change_taken_as_resolved": "0.65 eV"}}, "failed": {"barrier for electrons": "an error in a change of 1.63 eV, against a bar of 0.50 and 1.60 for predicting no change"}}, "known_limit": "Against 12 measured cases on GaN and SiC, ten of this method's conduction edges were within about 0.8 eV, as often high as low. MgO's was about 3 eV too low, and that of an oxide of Al and Ti 1.5 eV too high. So a change in the barrier for electrons between insulators was no better than predicting none.", "caveats": ["By our own rule, a cell is partly crystallised if its cations' strongest Bragg peak is over half a perfect crystal's. Glassy ones have 0.15 to 0.4 of it, and some lie between.", "The hybrid's gaps of these glasses can miss those of real films by about 2 eV either way. Silica's is 9.9 eV against a measured 8.9 (Afanas'ev and Stesmans, 2000), and MgO's barriers on GaN are 2.3 eV for holes and 0.1 for electrons, against a measured 1.2 and 2.8 (Supardan and colleagues, 2019)."], "quench_ps": 13.8, "partly_crystallised": false, "density_g_cm3": 4.229, "optical_permittivity_zz": 3.633, "gap_ev": {"r2scan": 4.364, "hse06": 5.459, "dielectric_dependent_pbe0": 6.47, "dielectric_dependent_pbe0_with_vibrations": 6.231}, "cations": {"Si": {"anions_around": 4.0, "median_bond_angstrom": 1.628}, "Zr": {"anions_around": 6.25, "median_bond_angstrom": 2.132}}, "largest_force_left_ev_angstrom": 0.035, "structure_from_learned_potential": {"lattice_angstrom": [[11.157, 0.0, 0.0], [0.0, 11.157, 0.0], [0.0, 0.0, 11.157]], "sites_fractional": [["Si", 0.5075, 0.3761, 0.9902], ["O", 0.4594, 0.044, 0.0102], ["Zr", 0.8566, 0.6872, 0.072], ["O", 0.3705, 0.7329, 0.6699], ["Zr", 0.6618, 0.1891, 0.2053], ["O", 0.2517, 0.6168, 0.1138], ["O", 0.9117, 0.948, 0.2441], ["Zr", 0.995, 0.8165, 0.3692], ["O", 0.0414, 0.9137, 0.5405], ["O", 0.1331, 0.7083, 0.4699], ["O", 0.1784, 0.1452, 0.8286], ["Zr", 0.1821, 0.788, 0.6136], ["O", 0.1371, 0.9388, 0.3179], ["O", 0.4142, 0.1014, 0.7373], ["O", 0.5404, 0.2706, 0.0887], ["Zr", 0.4552, 0.9342, 0.6493], ["Zr", 0.3265, 0.0448, 0.8872], ["Zr", 0.0419, 0.0797, 0.2478], ["Si", 0.1545, 0.224, 0.7098], ["Si", 0.1287, 0.6074, 0.1882], ["O", 0.9152, 0.6613, 0.481], ["O", 0.627, 0.7383, 0.3285], ["O", 0.63, 0.0213, 0.657], ["O", 0.6711, 0.0713, 0.3693], ["O", 0.0845, 0.7318, 0.2395], ["O", 0.339, 0.3697, 0.4333], ["O", 0.429, 0.4919, 0.027], ["O", 0.6624, 0.2508, 0.7676], ["O", 0.2118, 0.5187, 0.5832], ["Si", 0.6671, 0.5499, 0.8683], ["O", 0.4607, 0.6058, 0.2278], ["Zr", 0.7739, 0.5891, 0.3589], ["Zr", 0.3624, 0.7388, 0.8551], ["Si", 0.5543, 0.1312, 0.4325], ["O", 0.8522, 0.73, 0.2593], ["O", 0.0848, 0.1384, 0.6187], ["O", 0.3273, 0.3305, 0.1765], ["Si", 0.4882, 0.6928, 0.3408], ["Si", 0.9924, 0.0528, 0.5467], ["O", 0.456, 0.038, 0.4802], ["Zr", 0.8615, 0.6275, 0.6641], ["O", 0.9772, 0.1096, 0.4145], ["O", 0.2775, 0.2825, 0.6457], ["Zr", 0.5388, 0.6298, 0.6201], ["O", 0.5478, 0.6132, 0.8059], ["O", 0.9134, 0.199, 0.8301], ["O", 0.2002, 0.661, 0.8652], ["O", 0.2612, 0.8898, 0.8289], ["Zr", 0.7373, 0.8933, 0.5871], ["Zr", 0.2025, 0.3274, 0.2921], ["O", 0.389, 0.795, 0.3587], ["O", 0.5697, 0.8106, 0.576], ["O", 0.4374, 0.7288, 0.0232], ["O", 0.0169, 0.5574, 0.1089], ["O", 0.8645, 0.0444, 0.6225], ["Zr", 0.0513, 0.5275, 0.4734], ["O", 0.4777, 0.5924, 0.4499], ["O", 0.7584, 0.4974, 0.7641], ["O", 0.8156, 0.2575, 0.1947], ["Zr", 0.7672, 0.1109, 0.7712], ["Zr", 0.313, 0.9582, 0.3689], ["O", 0.7432, 0.6462, 0.9402], ["O", 0.6608, 0.4454, 0.3517], ["O", 0.5133, 0.2264, 0.3236], ["O", 0.1223, 0.3451, 0.4709], ["O", 0.0903, 0.3407, 0.7638], ["O", 0.0374, 0.7334, 0.7173], ["O", 0.6665, 0.0265, 0.1395], ["Zr", 0.9125, 0.4086, 0.167], ["O", 0.9711, 0.5622, 0.8373], ["Si", 0.3952, 0.6113, 0.1007], ["Si", 0.0555, 0.6812, 0.8565], ["O", 0.2869, 0.9269, 0.5607], ["Zr", 0.3756, 0.1563, 0.1524], ["O", 0.948, 0.4698, 0.618], ["Zr", 0.0607, 0.2033, 0.9797], ["O", 0.7923, 0.7864, 0.7095], ["O", 0.4229, 0.0098, 0.2423], ["O", 0.9198, 0.4713, 0.3453], ["Zr", 0.7394, 0.895, 0.2609], ["O", 0.4382, 0.3117, 0.8794], ["O", 0.6348, 0.4328, 0.9478], ["Zr", 0.4972, 0.2696, 0.7146], ["O", 0.2397, 0.1297, 0.0364], ["O", 0.235, 0.1418, 0.2961], ["O", 0.5016, 0.4368, 0.6231], ["O", 0.705, 0.6048, 0.5506], ["O", 0.9976, 0.0761, 0.0649], ["O", 0.7144, 0.8151, 0.0938], ["O", 0.5688, 0.2362, 0.5341], ["Si", 0.2439, 0.3856, 0.5441], ["O", 0.4917, 0.8821, 0.8344], ["O", 0.9897, 0.7538, 0.9624], ["Zr", 0.6003, 0.9205, 0.9904], ["O", 0.7196, 0.9999, 0.8969], ["O", 0.0637, 0.2723, 0.1829], ["O", 0.7862, 0.5348, 0.1591], ["Zr", 0.521, 0.3982, 0.4407], ["O", 0.9538, 0.3589, 0.9853], ["O", 0.8147, 0.8726, 0.4318], ["Zr", 0.9243, 0.3902, 0.8027], ["O", 0.151, 0.5104, 0.2978]]}, "structure_after_r2scan": {"lattice_angstrom": [[11.006, 0.033, -0.069], [0.033, 11.167, 0.178], [-0.069, 0.178, 11.372]], "sites_fractional": [["Si", 0.5031, 0.379, 0.986], ["O", 0.4534, 0.0379, 0.0074], ["Zr", 0.8569, 0.687, 0.0738], ["O", 0.369, 0.7232, 0.6662], ["Zr", 0.6499, 0.1832, 0.204], ["O", 0.253, 0.6226, 0.1165], ["O", 0.914, 0.9499, 0.2482], ["Zr", 0.0002, 0.8171, 0.3707], ["O", 0.0408, 0.9172, 0.546], ["O", 0.1353, 0.7083, 0.4809], ["O", 0.1706, 0.1191, 0.8143], ["Zr", 0.179, 0.7977, 0.6179], ["O", 0.1394, 0.942, 0.3275], ["O", 0.4134, 0.1004, 0.7411], ["O", 0.5279, 0.2681, 0.0833], ["Zr", 0.4515, 0.9375, 0.649], ["Zr", 0.3246, 0.0287, 0.8795], ["Zr", 0.0384, 0.0872, 0.257], ["Si", 0.152, 0.2154, 0.7073], ["Si", 0.1327, 0.6085, 0.1945], ["O", 0.9174, 0.6583, 0.4809], ["O", 0.6297, 0.738, 0.3271], ["O", 0.6268, 0.019, 0.6587], ["O", 0.6702, 0.0716, 0.371], ["O", 0.0908, 0.7314, 0.2476], ["O", 0.3435, 0.3591, 0.4357], ["O", 0.4279, 0.4956, 0.0262], ["O", 0.6563, 0.2463, 0.7738], ["O", 0.2207, 0.5094, 0.581], ["Si", 0.6692, 0.551, 0.8681], ["O", 0.4655, 0.6069, 0.2243], ["Zr", 0.7801, 0.5921, 0.3574], ["Zr", 0.3726, 0.7284, 0.8478], ["Si", 0.5593, 0.1394, 0.4363], ["O", 0.8579, 0.7333, 0.2585], ["O", 0.0751, 0.1463, 0.6119], ["O", 0.3095, 0.3286, 0.1603], ["Si", 0.4889, 0.6939, 0.3342], ["Si", 0.9856, 0.0542, 0.5468], ["O", 0.4556, 0.048, 0.4806], ["Zr", 0.8598, 0.6291, 0.6579], ["O", 0.9653, 0.1086, 0.4161], ["O", 0.2772, 0.2731, 0.6458], ["Zr", 0.5303, 0.6302, 0.6145], ["O", 0.548, 0.6138, 0.8016], ["O", 0.9077, 0.1969, 0.829], ["O", 0.2067, 0.6629, 0.8741], ["O", 0.2658, 0.8827, 0.7939], ["Zr", 0.7336, 0.8943, 0.5806], ["Zr", 0.2074, 0.328, 0.2963], ["O", 0.393, 0.8019, 0.342], ["O", 0.5637, 0.8142, 0.5742], ["O", 0.4403, 0.7304, 0.0193], ["O", 0.019, 0.5577, 0.1178], ["O", 0.8587, 0.0436, 0.6218], ["Zr", 0.0578, 0.5274, 0.4761], ["O", 0.4742, 0.5956, 0.4454], ["O", 0.7624, 0.5, 0.7682], ["O", 0.7966, 0.2669, 0.1856], ["Zr", 0.7612, 0.1054, 0.7686], ["Zr", 0.3213, 0.9654, 0.365], ["O", 0.7433, 0.646, 0.9407], ["O", 0.666, 0.4534, 0.3591], ["O", 0.5238, 0.2422, 0.331], ["O", 0.1226, 0.3436, 0.472], ["O", 0.0961, 0.327, 0.7752], ["O", 0.0392, 0.7309, 0.723], ["O", 0.6658, 0.0219, 0.1396], ["Zr", 0.9137, 0.4051, 0.172], ["O", 0.9815, 0.5572, 0.8493], ["Si", 0.3971, 0.6137, 0.0991], ["Si", 0.0593, 0.6806, 0.8612], ["O", 0.2924, 0.9254, 0.5491], ["Zr", 0.3616, 0.1577, 0.1354], ["O", 0.9581, 0.4738, 0.6284], ["Zr", 0.0516, 0.1897, 0.9589], ["O", 0.7961, 0.7886, 0.7025], ["O", 0.4341, 0.0325, 0.2426], ["O", 0.925, 0.474, 0.3473], ["Zr", 0.7425, 0.8926, 0.2601], ["O", 0.434, 0.3229, 0.8737], ["O", 0.6341, 0.4328, 0.9472], ["Zr", 0.4924, 0.2716, 0.7162], ["O", 0.2312, 0.1193, 0.0198], ["O", 0.2338, 0.1407, 0.2868], ["O", 0.5006, 0.438, 0.6217], ["O", 0.7036, 0.6094, 0.5537], ["O", 0.9927, 0.0923, 0.0804], ["O", 0.7155, 0.8127, 0.0953], ["O", 0.5755, 0.2377, 0.5398], ["Si", 0.2474, 0.3772, 0.5426], ["O", 0.4874, 0.8815, 0.8365], ["O", 0.9914, 0.7523, 0.9627], ["Zr", 0.5986, 0.9179, 0.9936], ["O", 0.7177, 0.9962, 0.8974], ["O", 0.0464, 0.2799, 0.2285], ["O", 0.7873, 0.5391, 0.1642], ["Zr", 0.5276, 0.4004, 0.4438], ["O", 0.9682, 0.3497, 0.9897], ["O", 0.815, 0.8678, 0.4318], ["Zr", 0.931, 0.3953, 0.807], ["O", 0.1625, 0.5122, 0.3039]]}, "run_times": ["r²SCAN and HSE06 on the channel's crystal in our DFT code (4 atoms): 11 s on 16 vCPUs (Intel Xeon).", "melt, quench and vibrations of the glass with PET-MAD, 6 runs (102 atoms): 1,764 to 1,959 s each on 4 vCPUs (AMD EPYC).", "r²SCAN relaxation of the glass in our DFT code, 6 runs (102 atoms): 129 to 312 s each on 16 vCPUs (AMD EPYC, Intel Xeon).", "levels of the glass in our DFT code, once with HSE06 and twice with dielectric-dependent PBE0, 6 runs (102 atoms): 191 to 314 s each on 16 vCPUs (AMD EPYC, Intel Xeon).", "melt and quench of the insulator on the channel with PET-MAD, 10 runs (288 atoms): 679 to 1,667 s each on 16 vCPUs (AMD EPYC, Intel Xeon).", "r²SCAN relaxation of the stack in our DFT code, 10 runs (378 atoms): 365 to 804 s each on 16 vCPUs (AMD EPYC, Intel Xeon)."]}